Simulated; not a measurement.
{"formula": "PbMg(CO3)2", "space_group": "R-3", "property": "band gap", "method": {"name": "HSE06, without phonons or spin–orbit coupling, but for the values that name the coupling", "program": "dft", "known_error": "In our tests on 56 compounds of Tl, Pb or Bi, HSE06 without spin–orbit coupling missed the measured gap by 0.5 eV on average, and was usually too wide."}, "notes": ["HSE06's band edges were sought on its k-mesh, at points where the ground state's bands lie at or near their edges, and where its own levels pointed to a narrower gap. So a place that symmetry doesn't fix is usually taken from those bands, and is only rough.", "The change that spin–orbit coupling makes to the gap is from HSE06 made self-consistent with it.", "In our tests on 16 gaps under 4 eV, HSE06 with the coupling was 0.2 eV narrower than measured on average, and it can be 1 eV narrower in an ionic crystal.", "Coordinates of k are in the reciprocal axes of the conventional cell."], "values": {"band_gap_eV": 5.78, "gap_type": "indirect", "valence_top_at": "near k = (0.17, 0.16, 1.2)", "conduction_bottom_at": "zone-boundary point k = (0, 0.5, 1)", "least_direct_gap_eV": 5.95, "least_direct_gap_at": "near k = (0.07, 0.32, 1.11)", "band_gap_with_spin_orbit_eV": 5.19, "least_direct_gap_with_spin_orbit_eV": 5.31}, "structure": {"cell": {"a": 4.94, "c": 16.513}, "sites": [["Pb", "3a", 0, 0, 0], ["Mg", "3b", 0, 0, 0.5], ["C", "6c", 0, 0, 0.239], ["O", "18f", 0.0471, 0.4448, 0.9071]], "relaxed_in": "r²SCAN", "starting_structure": "a calculated one, made by putting other elements into a structure from the Materials Project or the Crystallography Open Database and relaxing it with the learned potential PET-OMat"}, "ground_state": {"method": "r²SCAN", "program": "dft", "energy_above_hull_meV_per_atom": 0, "band_gap_eV": 4.81, "band_gap_with_spin_orbit_eV": 4.22, "magnetic_order": "none"}, "run_times": {"this_property": ["HSE06 single point with band energies, 2 runs (10 atoms): 6 s (36 k-points, bands at 4 k-points) and 9 s (50 k-points, bands at 6 k-points) on 16 vCPUs (AMD EPYC).", "HSE06+SOC single point with band energies (10 atoms, 36 k-points, bands at 4 k-points): 36 s on 16 vCPUs (AMD EPYC).", "Together these used 14 vCPU-minutes."]}}